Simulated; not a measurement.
{"formula": "RbH", "space_group": "Fm-3m", "property": "the formation energy and the cohesive energy", "method": {"name": "the RPA on formation and cohesion, starting from the crystal as relaxed in r²SCAN+rVV10", "program": "VASP 6.6.1", "as_run": ["VASP calculated the energy by the RPA, with exact exchange, on r²SCAN's orbitals, for the structure that r²SCAN+rVV10 relaxed, and moved no atom."], "by_quantity": ["formation energy: RPA"], "in_general": "Exact exchange plus correlation in the random-phase approximation (RPA), on r²SCAN's orbitals, for the relaxed crystal, its elements and most free atoms, without vibrations. It takes metals and magnets. In our tests it missed 41 measured formation enthalpies by 0.05 eV per atom on average, and r²SCAN by 0.07. Twelve light insulators' cohesive energies were 0.1 to 0.4 eV per atom below the measurements in Goldzak et al. (2022). VASP gives the exchange and correlation energies. In a second check, our DFT code repeats them for the crystal and most elements, but no free atom. Our own scripts combine and extrapolate runs with several cutoffs, k-meshes, boxes and frozen cores.", "caveats": ["The error is judged from the changes with the k-mesh and from tests against a second program. It leaves out the RPA's own error.", "The RPA's orbitals, r²SCAN's and not PBEsol's, were chosen here partly because they matched measured energies and volumes slightly better, in tests that may have included this crystal."]}, "notes": ["VASP calculated the energy by the RPA, with exact exchange, on r²SCAN's orbitals, for the structure that r²SCAN+rVV10 relaxed, and moved no atom.", "The error is judged from the changes with the k-mesh and from tests against a second program. It leaves out the RPA's own error. Between two forms of one formula the elements cancel, which usually leaves an error of 0.01 to 0.025 eV per atom. The calculations went as far as 125 k-points for RbH."], "values": {"formation_energy_by_the_RPA_in_eV_per_atom": -0.28, "cohesive_energy_by_the_RPA_in_eV_per_atom": null}, "structure": {"cell": {"a": 5.948}, "sites": [["Rb", "4a", 0, 0, 0], ["H", "4b", 0.5, 0.5, 0.5]], "relaxed_in": "r²SCAN+rVV10", "starting_structure": "a measured one, of the deuterated compound, from the Crystallography Open Database"}, "notes_on_the_results": {"notes": ["Formation energy by the RPA: −0.28 ± 0.03 eV per atom, from bcc Rb (space group Im-3m) and H₂ molecules, whose energies were found beforehand. Solid Rb is as r²SCAN+rVV10 relaxed it.", "r²SCAN+rVV10 itself gives a formation energy of −0.279 eV per atom.", "There is no cohesive energy by the RPA, since this set-up has no energy for a free atom of Rb. r²SCAN+rVV10 itself gives a cohesive energy of 1.86 eV per atom."], "on_the_method": {"uncertainty_of_the_calculation": {"formation energy": "0.03 eV per atom"}}}, "run_times": {"this_calculation": ["Choice of k-meshes: 2 s on 4 vCPUs (AMD EPYC).", "VASP, r²SCAN ground state, 4 runs (2 atoms): from 9 s (5×5×5 k-mesh) to 15 s (864 k-points) on 16 vCPUs, summing to 46 s.", "VASP, RPA@r²SCAN total energy with its ground state (2 atoms, 4×4×4 k-mesh, 400 eV cutoff, all bands, 267 eV response cutoff): 2.1 min on 16 vCPUs (Intel Xeon).", "VASP, RPA@r²SCAN total energy at reduced cutoffs with its ground state, 2 runs (2 atoms, 320 eV cutoff, bands to 220 eV, 150 eV response cutoff): 30 s (4×4×4 k-mesh) and 78 s (5×5×5 k-mesh) on 16 vCPUs.", "Together these used 75 vCPU-minutes."]}}